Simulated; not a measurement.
{"title": "2 As (top layer) → As₂(g) + a dimer vacancy, at the two atoms of one dimer (bare As and bare As) on GaAs(001)-β2(2×4), strained by −3.0% in its plane", "sort": "desorption of a group V dimer", "process": "epitaxy on GaAs from the vapour, or its doping, pretreatment or contamination", "equation": "2 As (top layer) → As₂(g) + a dimer vacancy", "surface": "GaAs(001)-β2(2×4), strained by −3.0% in its plane: two As dimers on top and one in a trench. It is clean. The site is the two atoms of one dimer (As and As), which are bare. That dimer is a top one.", "series": [{"series": "desorption of a group V dimer, as the strain changes (reaction: 2 As (top layer) → As₂(g) + a dimer vacancy; crystal: GaAs; face: (001)-β2(2×4); cover of the other sites: none; at the two atoms of one dimer (bare As and bare As))", "what_changes": "the strain", "here": "strained by −3.0% in its plane"}, {"series": "desorption of a group V dimer, as the face changes (reaction: 2 As (top layer) → As₂(g) + a dimer vacancy; crystal: GaAs; cover of the other sites: none; strain: strained by −3.0% in its plane; at the two atoms of one dimer (bare As and bare As))", "what_changes": "the face", "here": "(001)-β2(2×4)"}], "method": {"slab": "The slab has 7 atomic layers, and was built, before its strain, at the bulk's r²SCAN+rVV10 lattice constants. Its lowest two layers are held, as is the underside's ending of H on three dangling bonds in four. The top's reconstruction and cover were chosen, and weren't tested against others. For this record DFT relaxed all but the 56 held atoms of the slab's 124 (Ga₄₄As₅₆H₂₄), in a periodic cell of 15.49 by 15.49 Å at 90° (2.40 nm²) that is 25 Å high.", "dft": "Plane-wave PAW DFT in our DFT code, with a cutoff of 510 eV (around which the plane waves fade out), the single k-point (0.25, 0.25), Gaussian smearing of 0.02 eV and a dipole correction. Each gas is one molecule in a box, at the same cutoff. Structures were converged on r²SCAN+rVV10's own forces, to 0.03 eV/Å unless a doubt says otherwise, by our optimiser, in which a learned potential only chooses the next point. Each energy is then a single point with a search for lower electronic states, magnetic ones included. The values in HSE06-D3(BJ), rev-vdW-DF2, RPBE and ωB97M-V are such single points on r²SCAN+rVV10's structures, and not those methods' own minima or saddles. RPBE has no dispersion term, so can put a state that dispersion binds, as it does a large adsorbed molecule, far too high.", "search": "Paths were searched with the potential PET-MAD (PET-MAD-S 1.6, learned from r²SCAN without spin), with D3(BJ) added. From 1 choice of reacting atoms it relaxed 283 poses with the bonds half made, tried to climb from 4 of them to saddles, and drove the bonds from 30 other starts, and found 16 paths, repeats included. 2 of the lowest paths were then tried in DFT. A path, or another reaction altogether, may exist.", "zero_point_terms": "They are harmonic, from the vibrations of 14 atoms at and around the reacting bonds, with all the others held. Each is for r²SCAN+rVV10's own states, and needn't suit a method whose value is between others.", "warnings": "The optimiser's points go through the program's interface for dynamics, which can warn of a trajectory's energy whenever the search jumps to an unrelated structure. A real change of electronic state at a given structure shows against its single point, and is then listed as a doubt."}, "known_errors": ["This sort of step hasn't been checked against measurements. Where 17 of our saddles' energies from the gas were set against experiments, mostly for small molecules on silicon and metals, r²SCAN+rVV10 was off by 0.38 eV on average (70% of their mean size), and too low in 16. On the same structures the error was 0.30 eV (55%) in rev-vdW-DF2, 0.28 eV (51%) in RPBE.", "In 94 random steps of this kind, a second search with two to four times the tries found a path more than 0.1 eV lower, or one with no barrier, in 6, where barriers averaged 1.0 eV. Six slower ones hadn't ended, and neither search can find a mechanism that wasn't among its routes.", "On our structures, mostly of non-metals, VASP's single points repeated 133 of r²SCAN+rVV10's barriers to 0.008 eV on average (1% of their mean size), and 159 reaction energies to 0.012 eV (1%). A finer k-mesh moved such values by under 0.01 eV on average (under 1%), and by 0.17 eV at most.", "Energies are electronic ones, extrapolated to no smearing, with no zero-point, thermal or entropy terms and no spin–orbit coupling. They hold for this slab and coverage, and the slab's size wasn't varied for this case."], "doubts": ["The two atoms are the first to leave a perfect layer, and leave a vacancy in it. So these values needn't be those that are measured as a whole layer desorbs."], "reacting_bonds": {"where_the_product's_search_began": "the two atoms leave together", "bonds_to_break": ["As4–Ga13", "As4–Ga14", "As6–Ga17", "As6–Ga16"]}, "outcome": "No path for this step was found, so the barrier is unknown. One search ended thus: “What was to leave only moved into another bond.” The product is the lowest that a separate search with the potential found, relaxed by DFT.", "values": [{"quantity": "barrier", "definition": "No path was found.", "eV": null}, {"quantity": "reaction energy", "definition": "The energy of the products apart less that of the surface before the step. It's negative where the step releases energy. The surface after is the lowest of 2 relaxed forms.", "eV": {"r²SCAN+rVV10": 3.52, "HSE06-D3(BJ)": 3.92, "rev-vdW-DF2": 3.0, "RPBE": 2.38, "ωB97M-V": 3.47}, "agreement": "The slab's 4 methods with dispersion agree on the sign, and span 0.92 eV, or 26% of r²SCAN+rVV10's value. RPBE, without dispersion, has the same sign as r²SCAN+rVV10.", "zero_point_term_to_add_eV": {"r²SCAN+rVV10": -0.04}}], "states": {"about": "All of these are r²SCAN+rVV10's, unless a key names another method. An atom's number is its place in the cell, and a bonded neighbour is any atom within about 1.3 times the sum of the covalent radii, which at a saddle can be a mere contact. Energies count from the surface before the step, with any arriving gas far away. Bader's charges are left out where their basins were doubtful, and on a slab with covalent bonds between like atoms, where their signs can mislead. Löwdin's are on another scale, and are too positive by the electrons that their orbitals miss, as their mean shows. A slab's gap and edges are those of the whole thin slab at its k-points, surface states and underside included, so they aren't the material's own. Those points omit Γ, so they can overstate even the slab's gap, and serve only to compare states. Where a molecule has no bound empty level, its LUMO is a state of its box. The dipole is the whole cell's, and is positive where its positive end is on top.", "in_order": [{"state": "the surface before the step", "is": "a minimum", "energy_eV": 0.0, "lengths_Å": {"As4–Ga13": 2.52, "As4–Ga14": 2.38, "As6–Ga17": 2.37, "As6–Ga16": 2.52}, "bonded_neighbours_Å": {"As4": "Ga14 2.38, Ga13 2.52, As6 2.51", "As6": "Ga17 2.37, Ga16 2.52, As4 2.51", "Ga13": "As30 2.42, As26 2.49, As3 2.51, As4 2.52", "Ga14": "As4 2.38, As31 2.38, As27 2.42", "Ga16": "As30 2.42, As34 2.49, As5 2.52, As6 2.52", "Ga17": "As6 2.37, As31 2.39, As35 2.42"}, "loewdin_charges_e": {"As4": -0.03, "As6": -0.03, "Ga13": 0.06, "Ga14": 0.23, "Ga16": 0.06, "Ga17": 0.23, "mean of all atoms": 0.03}, "gap_eV": {"r²SCAN+rVV10": 1.64, "HSE06-D3(BJ)": 2.09}, "band_edges_from_the_vacuum_eV": {"r²SCAN+rVV10": {"highest_filled": -5.29, "lowest_empty": -3.66}, "HSE06-D3(BJ)": {"highest_filled": -5.51, "lowest_empty": -3.43}}, "dipole_e_Å": -0.82}, {"state": "the surface after the step", "is": "a minimum", "bonded_neighbours_Å": {"Ga13": "As30 2.43, As26 2.47, As3 2.49, Ga14 2.52", "Ga14": "As31 2.45, As27 2.46, Ga13 2.52", "Ga16": "As30 2.43, As34 2.47, As5 2.49, Ga17 2.51", "Ga17": "As31 2.45, As35 2.46, Ga16 2.51"}, "loewdin_charges_e": {"Ga13": -0.01, "Ga14": 0.2, "Ga16": -0.01, "Ga17": 0.2, "mean of all atoms": 0.03}, "gap_eV": {"r²SCAN+rVV10": 1.39, "HSE06-D3(BJ)": 1.81}, "band_edges_from_the_vacuum_eV": {"r²SCAN+rVV10": {"highest_filled": -5.12, "lowest_empty": -3.73}, "HSE06-D3(BJ)": {"highest_filled": -5.32, "lowest_empty": -3.5}}, "dipole_e_Å": -0.61, "other_bonds_since_the_reactants": "Ga13–Ga14 and Ga16–Ga17 formed"}, {"state": "the leaving gas", "is": "a molecule of As₂", "bonded_neighbours_Å": {"As4": "As6 2.09", "As6": "As4 2.09"}, "loewdin_charges_e": {"As4": 0.06, "As6": 0.06, "mean of all atoms": 0.06}, "homo_lumo_gap_eV": {"r²SCAN+rVV10": 3.47, "HSE06-D3(BJ)": 4.04}}]}, "structures": {"about": "Positions in Å of the reacting groups and the atoms that hold them, with the vacuum along +z. The slab is periodic in its plane, so two bonded atoms may be printed a cell apart. The minima and saddles are r²SCAN+rVV10's.", "the surface before the step": "As3 3.97 6.50 15.85; As4 7.82 6.49 15.86; As5 3.97 9.00 15.86; As6 7.82 8.99 15.87; Ga13 5.90 5.98 14.32; Ga14 9.21 5.94 14.01; Ga16 5.90 9.50 14.32; Ga17 9.21 9.55 14.02; As26 5.88 3.87 13.00; As27 9.81 3.87 12.92; As30 5.91 7.74 12.66; As31 9.85 7.75 12.59; As34 5.88 11.62 13.00; As35 9.81 11.62 12.92", "the surface after the step": "As3 4.35 6.49 15.81; As5 4.35 9.00 15.81; Ga13 6.12 5.91 14.16; Ga14 8.63 5.85 13.93; Ga16 6.13 9.58 14.16; Ga17 8.63 9.64 13.93; As26 5.86 3.80 12.89; As27 9.81 3.91 12.96; As30 5.96 7.75 12.58; As31 9.74 7.75 12.85; As34 5.86 11.69 12.89; As35 9.80 11.57 12.96"}, "run_times": ["relaxations with the learned potential PET-MAD and D3(BJ) (124 atoms): 49 s on 8 vCPUs (AMD EPYC).", "search for the step's paths with the learned potential PET-MAD and D3(BJ), 2 runs (124 atoms): 2,475 to 3,201 s each on 16 vCPUs (AMD EPYC).", "r²SCAN+rVV10 relaxation in our DFT code, with the learned potential PET-MAD choosing the steps, 3 runs (122 to 124 atoms): 106 to 340 s each on 16 vCPUs (AMD EPYC).", "r²SCAN+rVV10 single point in our DFT code, with a search for lower electronic states, 4 runs (122 to 124 atoms): 221 to 609 s each on 16 vCPUs (AMD EPYC, Intel Xeon).", "r²SCAN+rVV10 search for saddles and their ends in our DFT code, with the learned potential PET-MAD choosing the steps, 2 runs (124 atoms): 23,375 to 24,126 s each on 16 vCPUs (AMD EPYC, Intel Xeon 6975P-C).", "search for the lowest product with the learned potential PET-MAD and D3(BJ) (124 atoms): 121 s on 16 vCPUs (AMD EPYC).", "r²SCAN+rVV10 relaxation of a molecule in our DFT code, with the learned potential PET-MAD choosing the steps (2 atoms): 15 s on 8 vCPUs (AMD EPYC).", "r²SCAN+rVV10 single point of a molecule in our DFT code, with a search for lower electronic states (2 atoms): 24 s on 8 vCPUs (AMD EPYC).", "rev-vdW-DF2 single point of a molecule in our DFT code, with a search for lower electronic states (2 atoms): 10 s on 8 vCPUs (AMD EPYC).", "RPBE single point of a molecule in our DFT code, with a search for lower electronic states (2 atoms): 8 s on 8 vCPUs (AMD EPYC).", "HSE06-D3(BJ) single point of a molecule in our DFT code, with a search for lower electronic states (2 atoms): 12 s on 8 vCPUs (AMD EPYC).", "ωB97M-V single point of a molecule in our DFT code, with a search for lower electronic states (2 atoms): 31 s on 8 vCPUs (AMD EPYC).", "rev-vdW-DF2 single point in our DFT code, with a search for lower electronic states, 2 runs (122 to 124 atoms): 128 to 192 s each on 16 vCPUs (AMD EPYC).", "RPBE single point in our DFT code, with a search for lower electronic states, 2 runs (122 to 124 atoms): 146 to 177 s each on 16 vCPUs (AMD EPYC).", "HSE06-D3(BJ) single point in our DFT code, with a search for lower electronic states, 2 runs (122 to 124 atoms): 31 to 40 s each on one H200.", "ωB97M-V single point in our DFT code, with a search for lower electronic states, 2 runs (122 to 124 atoms): 90 to 92 s each on one H200.", "r²SCAN+rVV10 force constants by finite differences in our DFT code, 2 runs (122 to 124 atoms): 1,639 to 3,443 s each on 16 vCPUs (AMD EPYC, Intel Xeon).", "r²SCAN+rVV10 force constants by finite differences in our DFT code (2 atoms): 21 s on 8 vCPUs (AMD EPYC)."]}